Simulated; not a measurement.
{"material": "Tb on GaN(0001)", "family": "contacts to nitride semiconductors", "design": {"semiconductor": "GaN", "face": "(0001)", "contact": "Tb"}, "name": "Tb on GaN(0001)", "semiconductor": "GaN", "semiconductor_face": "(0001)", "contact": "Tb", "contact_structure": "hcp", "contact_space_group": "P6_3/mmc", "spin": "none, so any magnetic order is left out", "terminating_element": null, "segregated_element": null, "method": "Periodic cells of alternating semiconductor and contact, each with two interfaces and its own orientation of the contact, which takes the strain. The learned potential PET-MAD chose each cell's endings and arrangement. Our DFT code then relaxed all but the semiconductor's middle in r²SCAN (PAW, 480 eV). That build's own runs of the bulk crystals set its energies and levels against tables of the crystals' lattices, energies of formation and HSE06 band edges. Those tables and the comparison with measurements were made beforehand, with older builds of our DFT code. A barrier joins r²SCAN's Fermi level to the bulk's HSE06 band edges through the electrostatic potential in that middle, with spin–orbit coupling in the valence edge. It is the named face's, and the interface energy is the mean of that face's and the opposite one's. The interface energy is against the bulk semiconductor and the strained contact, whose strain energy is the learned potential's, at the chemical potentials given, which are in the middle of any range that is left free, and against the pure element for any added atoms. That with no reservoir has each cell at the potentials that favour it least, of those that the two crystals allow. A relaxation has settled once its forces are under 0.12 eV/Å and the next step promises under 0.03 eV, or once they are under 0.35 eV/Å and two steps have gained under 0.03 eV.", "check_against_measurements": {"summary": "This method failed its comparison with measurements on such contacts. Against published electron barriers of 13 contacts on GaN and AlN, it was 1.16 eV off (root mean square), though studies of n-type and p-type layers differ by more than that among themselves. Within one study, the difference between two contacts was 1.00 eV off, which is worse than the 0.42 eV of predicting none. AlGaN₂, BN, most compounds and interface energies are unchecked. That comparison came before the search was made to favour stoichiometric faces, and a rerun of most of its cases was still worse than predicting none. The calculated gaps of GaN and AlN are 3.15 and 5.61 eV, against a measured 3.43 (Liu et al., MRS Proceedings) and 6.02 (Physical Review B 82, 075208, 2010). So these values are this method's, and aren't known to be a real contact's.", "properties": {}}, "notes": ["on this polar face the barrier is rough, as the potential's slope in the semiconductor's middle is followed in a straight line to the face", "the 4f electrons of Tb are held in the core, as for a trivalent atom", "every interface is clean and at 0 K; the search lets the outer 3 to 4 Å of each crystal mix, which for a reactive metal can take up most or all of the contact, as that may be only 11 Å thick", "the search is short and can miss the lowest arrangement, and the barriers have no image lowering or band bending", "the k-mesh is shifted to leave out the zone's centre, so states at a band's very edge aren't sampled; a negative barrier means that the Fermi level lies in the band, and its size is rough", "VASP supplied the band edges' small steps from the k-mesh to the true extrema, and the spin–orbit shift", "the learned potential was given Y in place of Tb", "in choosing the cells, any more or less N than a stoichiometric face has was priced at whichever end of the semiconductor's range of chemical potentials favours it least", "the search could add or remove outer atoms, so the element that meets the contact needn't be the one that usually ends this face"], "caution": "Some of these results are doubtful; see the notes after them.", "electron_barrier_eV": 1.01, "hole_barrier_eV": 2.14, "hse06_band_gap_eV": 3.15, "interface_energy_J_per_m2": -2.44, "interface_energy_with_no_reservoir_J_per_m2": -1.85, "values_are": "means over the cells", "cells_without_a_result": 0, "barrier_standard_error_eV": 0.27, "barrier_standard_error_is": "from the 0.27 eV by which such a contact's cells usually scatter", "chemical_potentials_against_the_elements_eV": {"Ga": -0.65, "N": -0.65, "Tb": 0.0}, "cells": [{"contact_face": "(0001)", "contact_strains_percent": [0.8, 0.8], "area_angstrom2": 35.2, "formula": "Ga34N38Tb17", "electron_barrier_eV": 1.01, "hole_barrier_eV": 2.14, "interface_energy_J_per_m2": -2.44, "rough_electron_barrier_at_the_opposite_face_eV": 0.17, "depth_of_the_deepest_atom_whose_bonding_differs_from_the_bulks_angstrom": 5.2, "k_mesh": [6, 6, 1], "largest_force_eV_per_angstrom": 0.095, "relaxation_settled": true, "thickest_mixed_layer_angstrom": 5.2, "contact_atoms": 17, "contact_atoms_over_3.6_angstrom_from_the_semiconductors": 1, "structure_from_the_learned_potential": {"lattice_angstrom": [[6.377, 0.0, 0.0], [-3.188, 5.523, 0.0], [4.024, -2.306, 38.811]], "species": ["Tb", "Ga", "Tb", "N", "Tb", "Tb", "Tb", "N", "N", "N", "N", "Ga", "Ga", "Ga", "Ga", "N", "N", "N", "N", "Ga", "Ga", "Ga", "Ga", "N", "N", "N", "N", "Ga", "Ga", "Ga", "Ga", "N", "N", "N", "N", "Ga", "Ga", "Ga", "Ga", "N", "N", "N", "N", "Ga", "Ga", "Ga", "Ga", "N", "N", "N", "N", "Ga", "Ga", "Ga", "Ga", "N", "N", "N", "N", "Ga", "Ga", "Ga", "Ga", "Ga", "N", "N", "N", "Ga", "N", "Ga", "Ga", "Tb", "N", "N", "Tb", "Tb", "N", "N", "N", "Tb", "Tb", "Tb", "Ga", "Tb", "Tb", "Tb", "Tb", "Tb", "Tb"], "cartesian_positions_angstrom": [[0.438, 6.057, -15.539], [-0.813, 3.019, -15.395], [0.469, 0.075, -15.336], [2.584, 0.942, -13.64], [1.649, 2.836, -13.228], [-1.53, 4.759, -12.571], [4.652, 0.988, -12.403], [1.6, 2.766, -10.846], [-1.6, 2.785, -10.839], [0.025, 0.004, -10.815], [0.002, 5.5, -10.777], [0.049, 1.868, -10.097], [1.616, 4.556, -10.078], [3.135, 1.872, -10.06], [-1.603, 4.587, -9.894], [0.003, 1.846, -8.152], [1.603, 4.6, -8.139], [3.188, 1.845, -8.133], [-1.592, 4.6, -8.033], [1.592, 2.764, -7.456], [6.359, 0.018, -7.444], [3.214, 0.009, -7.446], [4.788, 2.737, -7.439], [-0.003, 0.004, -5.515], [4.784, 2.756, -5.513], [0.006, 5.526, -5.518], [1.595, 2.762, -5.524], [1.596, 4.602, -4.856], [3.188, 1.842, -4.856], [-1.592, 4.604, -4.864], [0.004, 1.843, -4.854], [1.594, 4.602, -2.917], [3.188, 1.841, -2.917], [-1.594, 4.602, -2.917], [0.0, 1.841, -2.917], [0.0, 0.0, -2.277], [4.783, 2.761, -2.277], [0.0, 5.522, -2.277], [1.594, 2.761, -2.277], [0.0, 0.0, -0.32], [4.783, 2.761, -0.32], [0.0, 5.522, -0.32], [1.594, 2.761, -0.32], [1.594, 4.602, 0.32], [3.188, 1.841, 0.32], [-1.594, 4.602, 0.32], [0.0, 1.841, 0.32], [1.594, 4.602, 2.277], [3.188, 1.841, 2.277], [-1.594, 4.602, 2.277], [0.0, 1.841, 2.277], [0.0, 0.0, 2.917], [4.783, 2.761, 2.917], [0.0, 5.522, 2.917], [1.594, 2.761, 2.917], [0.034, -0.035, 4.912], [4.791, 2.756, 4.883], [0.01, 5.525, 4.913], [1.529, 2.81, 4.819], [1.607, 4.624, 5.571], [3.159, 1.868, 5.467], [-1.555, 4.58, 5.597], [-0.001, 1.811, 5.483], [2.065, 2.434, 7.476], [0.128, 1.732, 7.5], [-1.514, 4.425, 7.638], [1.754, 4.437, 7.598], [4.818, 2.515, 8.067], [3.335, 1.541, 8.889], [0.121, -0.072, 8.327], [0.143, 5.041, 8.568], [1.619, 2.364, 10.355], [0.257, 0.43, 10.233], [0.258, 4.276, 10.368], [-1.758, 4.473, 11.485], [4.586, 0.511, 11.31], [3.503, 2.534, 11.678], [1.926, 0.383, 13.352], [1.942, 4.792, 13.355], [2.659, 2.578, 13.636], [0.16, 4.878, 14.661], [0.144, 0.315, 14.673], [4.781, 2.645, 15.706], [4.154, 0.777, 17.936], [0.855, 2.54, 17.607], [-2.348, 4.418, 18.063], [2.814, 2.299, 20.643], [0.003, 4.316, 20.549], [-0.374, 0.774, 21.207]]}, "structure_relaxed_in_r2scan": {"lattice_angstrom": [[6.377, 0.0, 0.0], [-3.188, 5.523, 0.0], [4.708, -2.5, 38.692]], "species": ["Tb", "Ga", "Tb", "N", "Tb", "Tb", "Tb", "N", "N", "N", "N", "Ga", "Ga", "Ga", "Ga", "N", "N", "N", "N", "Ga", "Ga", "Ga", "Ga", "N", "N", "N", "N", "Ga", "Ga", "Ga", "Ga", "N", "N", "N", "N", "Ga", "Ga", "Ga", "Ga", "N", "N", "N", "N", "Ga", "Ga", "Ga", "Ga", "N", "N", "N", "N", "Ga", "Ga", "Ga", "Ga", "N", "N", "N", "N", "Ga", "Ga", "Ga", "Ga", "Ga", "N", "N", "N", "Ga", "N", "Ga", "Ga", "Tb", "N", "N", "Tb", "Tb", "N", "N", "N", "Tb", "Tb", "Tb", "Ga", "Tb", "Tb", "Tb", "Tb", "Tb", "Tb"], "cartesian_positions_angstrom": [[0.148, 6.298, -15.673], [-0.87, 3.042, -15.342], [0.141, -0.194, -15.449], [2.654, 1.023, -13.594], [1.536, 2.839, -13.175], [-1.592, 4.846, -12.676], [4.678, 1.085, -12.498], [1.592, 2.772, -10.79], [-1.603, 2.776, -10.786], [0.018, 0.009, -10.758], [-0.007, 5.503, -10.757], [0.033, 1.859, -10.086], [1.607, 4.58, -10.092], [3.137, 1.856, -10.072], [-1.601, 4.585, -9.945], [0.003, 1.845, -8.116], [1.6, 4.599, -8.116], [3.186, 1.84, -8.113], [-1.593, 4.597, -8.046], [1.594, 2.764, -7.464], [6.365, 0.008, -7.461], [3.206, 0.002, -7.461], [4.784, 2.742, -7.454], [-0.003, 0.003, -5.51], [4.78, 2.758, -5.507], [0.001, 5.524, -5.511], [1.592, 2.762, -5.513], [1.593, 4.603, -4.866], [3.185, 1.841, -4.865], [-1.596, 4.603, -4.871], [-0.001, 1.842, -4.865], [1.594, 4.602, -2.917], [3.188, 1.841, -2.917], [-1.594, 4.602, -2.917], [0.0, 1.841, -2.917], [0.0, 0.0, -2.277], [4.783, 2.761, -2.277], [0.0, 5.522, -2.277], [1.594, 2.761, -2.277], [0.0, 0.0, -0.32], [4.783, 2.761, -0.32], [0.0, 5.522, -0.32], [1.594, 2.761, -0.32], [1.594, 4.602, 0.32], [3.188, 1.841, 0.32], [-1.594, 4.602, 0.32], [0.0, 1.841, 0.32], [1.594, 4.602, 2.277], [3.188, 1.841, 2.277], [-1.594, 4.602, 2.277], [0.0, 1.841, 2.277], [0.0, 0.0, 2.917], [4.783, 2.761, 2.917], [0.0, 5.522, 2.917], [1.594, 2.761, 2.917], [0.033, -0.03, 4.898], [4.789, 2.758, 4.875], [0.008, 5.527, 4.897], [1.521, 2.812, 4.804], [1.607, 4.623, 5.566], [3.15, 1.872, 5.481], [-1.557, 4.582, 5.6], [-0.001, 1.814, 5.493], [2.061, 2.459, 7.503], [0.124, 1.744, 7.498], [-1.506, 4.434, 7.616], [1.752, 4.458, 7.568], [4.83, 2.541, 8.094], [3.305, 1.584, 8.883], [0.124, -0.07, 8.318], [0.148, 5.063, 8.557], [1.609, 2.303, 10.403], [0.246, 0.371, 10.215], [0.253, 4.24, 10.318], [-1.748, 4.436, 11.498], [4.595, 0.423, 11.378], [3.527, 2.477, 11.695], [1.898, 0.351, 13.298], [1.916, 4.74, 13.343], [2.661, 2.538, 13.654], [0.112, 4.858, 14.675], [0.126, 0.273, 14.666], [4.855, 2.578, 15.636], [4.397, 0.666, 17.826], [1.184, 2.472, 17.463], [-1.959, 4.348, 18.024], [3.32, 2.165, 20.518], [0.582, 4.235, 20.43], [0.071, 0.768, 20.849]]}}], "notes_on_the_results": {"notes": ["in cell 1 one or more of the contact's atoms have at least four N neighbours, as in their nitride, which the mixed layer's thickness can miss; the barrier is that of this reacted interface", "in cell 1 the two interfaces together hold much more N than the semiconductor's formula gives, as the search could add and remove atoms; a real contact with less N to draw on could have another barrier", "in its cell the two crystals have mixed, so the interface isn't abrupt: the barrier there is that of the mixed layer found, and not of the contact's own crystal and face, and the interface energy includes the heat of that reaction, as far as this thin cell and short search let it go", "the search could add or remove atoms at the chemical potentials given, as if from a reservoir, and the interface energy includes what that gained; had the two crystals been their only source, with pure elements left over, the same cells would give −1.85 J/m², or less if those elements reacted in turn", "the bulk lattices, and any relaxation that isn't's, with its printed forces, are from older builds, which hold a lanthanide's 4f shell in the core by other PAW files: pslibrary's, with an added f projector"]}, "run_times": ["structure search with the learned potential PET-MAD (89 atoms): 467 s on 16 vCPUs (AMD EPYC).", "r²SCAN relaxation in our DFT code (89 atoms): 196 s on 16 vCPUs (AMD EPYC).", "r²SCAN single point of a contact's cell in our DFT code (89 atoms): 118 s on 16 vCPUs (AMD EPYC).", "r²SCAN single point of the bulk semiconductor in our DFT code (4 atoms): 3 s on 16 vCPUs (AMD EPYC).", "r²SCAN single points of the bulk references in our DFT code, 2 runs (2 to 4 atoms): 4 to 5 s each on 8 vCPUs (AMD EPYC, Intel Xeon).", "r²SCAN single points of the bulk references in our DFT code, 2 runs (2 to 4 atoms): 5 to 7 s each on 16 vCPUs (AMD EPYC)."]}